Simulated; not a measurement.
{"material": "amorphous SiO₂/largely crystalline HfO₂ with an oxide layer of 50% Ba and 50% Bi", "family": "dipole layers between amorphous silica and largely crystalline hafnia", "design": {"dopant": "Ba", "codopant": "Bi", "share": 50}, "added_cations_1e14_per_cm2": {"Ba": 3.63, "Bi": 3.63}, "method": "Learned potentials made this structure. NEP89 quenched the two films, and PET-MAD relaxed them, and then, with every mass set to 25 u, melted the middle of the stack at 5000 K, held it at 3200 K for 4.5 ps, cooled it to 1400 K in 9 ps and then to 100 K, and relaxed it. r²SCAN at 500 eV (PAW, Γ point, dipole correction) then relaxed it for up to 12 steps, towards 0.12 eV/Å. Atoms tagged 0 stayed where the potentials put them, and those tagged 2 moved as one body. The undoped stacks' and crystalline oxides' values were calculated beforehand in the DFT code, with the same PAW files. A threshold shift is the vacuum step of a blank, which is the same stack with a layer of HfO₂, less this stack's.", "check_against_measurements": "This method missed its check: for six elements, differences between mean shifts were 0.32 V off, where 0.25 was allowed and predicting no change gives 0.44. That supports a large change's direction, and not its size. The other quantities are unchecked. No measured shift was compared for Ba. No measured shift was compared for Bi.", "limits": "There is no silicon channel, gate metal or fixed charge, and the layer was put at the interface by hand. The potentials have no explicit long-range electrostatics. PET-MAD's energies favour large dipoles more than r²SCAN's do, so it probably exaggerates differences between layers. The slab's free faces can set its gap. The melt's height is fixed by an assumed volume for each oxide, which the added thickness mostly repeats.", "note": "This is one small glass. Its step scatters from glass to glass by 0.6 to 1.2 V, depending on the layer, so only the mean of many is a prediction. A state's shares are as the DFT code divides it among the atoms, and another division would give other shares.", "zero_of_the_shifts": "The blank only adds HfO₂ to HfO₂, which should shift nothing, yet its vacuum step lies 0.26 ± 0.05 V from that of the stack with no layer, for an unknown cause. So the zero of these shifts is unsure by about that much, and those from the blank were mostly more negative than the measured ones.", "threshold_shift_of_all_cells_V": {"mean": -1.156, "standard_error": 0.077, "cells": 127, "mean_from_the_stack_with_no_layer": -0.893}, "r2SCAN": {"vacuum_step_hafnia_less_silica_eV": -1.429, "slab_gap_eV": 2.773, "highest_filled_state_shares": {"Si": 0.03, "O": 0.95, "Hf": 0.0, "Ba": 0.03, "Bi": 0.0}, "lowest_empty_state_shares": {"Si": 0.01, "O": 0.4, "Hf": 0.03, "Ba": 0.01, "Bi": 0.55}, "threshold_shift_V": -0.593, "largest_force_left_eV_per_angstrom": 0.549, "dopants": {"Ba": {"effective_coordination_number": 4.74, "oxygen_bond_angstrom": 2.637, "share_of_its_oxygens_on_Si": 0.76, "share_of_its_oxygens_on_Hf": 0.33}, "Bi": {"effective_coordination_number": 4.12, "oxygen_bond_angstrom": 2.219, "share_of_its_oxygens_on_Si": 0.33, "share_of_its_oxygens_on_Hf": 0.67}}, "Si_O_Si_bridges": 42, "oxygens_on_one_Si": 12, "O_O_bonds": 0}, "structure_from_the_learned_potentials": {"cell_angstrom": [10.5, 10.5, 30.0], "elements": "Si O Si O Si O Si Si O O O Si O Si O O O Si O O O O Si O Si O O O O Si O O O O O O Si Si Si Si Si O O O O O Si O O O O O O O O O Si O O O Si Si O O O Si O Si O O Si Si O O Hf Hf O O Hf O Hf O O O O Hf Hf O Hf O Hf O O Hf O O O O O Hf O Hf O O O O Hf O O O O Hf O O Hf O O Hf Hf O O Hf O Hf Hf O Hf O O O Hf O O O Hf O O O O O O Hf Hf O Ba Bi O O Bi O Ba O O O Bi O Bi O Ba Ba O O", "tags": "010100001111110111111101100110010010111010000111100000100001010011010010121221122121122112221112211121211111221211112211122212121221221222121222111111111111111111", "positions_angstrom": [[3.743, 9.258, 7.43], [5.704, 4.064, 10.697], [0.996, 9.025, 6.588], [3.847, 2.429, 11.294], [5.669, 6.847, 7.596], [3.729, 0.395, 7.643], [1.188, 6.043, 6.269], [9.689, 3.949, 6.038], [8.848, 10.486, 10.383], [1.77, 6.983, 10.096], [8.966, 8.137, 16.501], [8.726, 1.348, 9.491], [6.447, 5.853, 15.989], [1.883, 5.378, 10.56], [6.398, 7.084, 9.021], [3.835, 6.719, 15.64], [3.308, 2.175, 13.96], [4.879, 5.468, 16.019], [0.451, 4.703, 10.041], [6.868, 9.787, 12.078], [5.521, 5.946, 12.566], [1.856, 5.349, 12.143], [3.985, 4.706, 6.39], [8.345, 1.013, 13.49], [4.03, 1.604, 12.666], [5.349, 4.508, 5.465], [6.988, 3.467, 7.298], [8.923, 2.606, 10.4], [3.249, 0.201, 12.243], [10.188, 5.199, 8.703], [9.614, 4.097, 7.665], [0.482, 0.752, 12.562], [8.946, 6.193, 8.988], [3.477, 3.138, 6.629], [4.718, 4.138, 15.092], [4.702, 2.614, 8.711], [6.471, 4.834, 11.955], [8.272, 9.376, 11.358], [4.358, 3.43, 10.112], [4.295, 1.884, 7.326], [6.801, 0.258, 13.38], [2.595, 9.152, 6.281], [4.532, 5.652, 7.641], [8.241, 4.316, 5.332], [0.747, 9.041, 8.199], [3.147, 4.549, 9.909], [1.272, 9.745, 15.108], [8.174, 8.013, 10.602], [1.513, 8.416, 16.005], [8.18, 1.117, 6.294], [0.695, 7.567, 5.922], [9.844, 1.242, 8.303], [0.072, 10.287, 6.1], [0.232, 5.026, 5.451], [1.497, 9.424, 10.798], [2.716, 5.594, 5.865], [6.854, 4.629, 6.147], [5.634, 1.477, 6.514], [7.288, 1.22, 8.705], [7.285, 3.944, 13.026], [9.772, 1.103, 6.652], [9.705, 0.082, 13.397], [5.046, 8.304, 7.093], [3.22, 8.6, 8.823], [7.672, 5.556, 11.058], [7.714, 6.663, 9.897], [6.85, 6.189, 6.657], [1.725, 8.491, 9.45], [0.929, 5.877, 7.88], [10.278, 2.436, 5.854], [1.721, 10.189, 12.211], [7.044, 1.832, 7.209], [6.862, 4.804, 20.823], [3.059, 3.069, 22.655], [5.395, 1.389, 19.192], [1.81, 6.561, 24.241], [5.914, 4.815, 24.665], [1.647, 8.259, 20.77], [2.872, 10.046, 20.523], [0.664, 4.812, 24.668], [1.811, 3.063, 24.241], [4.202, 1.2, 20.921], [8.308, 3.062, 22.656], [6.772, 6.326, 18.874], [9.292, 6.862, 18.931], [9.722, 8.311, 23.137], [7.06, 3.064, 24.242], [4.146, 4.837, 21.003], [2.677, 3.091, 20.53], [0.666, 8.312, 24.662], [4.473, 8.315, 23.137], [5.588, 10.065, 22.852], [4.085, 3.028, 19.162], [5.321, 4.768, 19.317], [9.021, 4.967, 16.847], [0.666, 1.314, 24.664], [8.308, 6.566, 22.655], [9.431, 1.234, 21.032], [1.692, 4.908, 20.415], [5.536, 8.35, 19.258], [3.107, 4.817, 24.613], [8.061, 6.496, 20.556], [0.336, 6.56, 22.852], [1.389, 2.788, 18.848], [1.596, 7.004, 18.521], [4.214, 8.419, 21.022], [8.027, 10.134, 20.549], [9.289, 2.74, 18.979], [0.338, 3.064, 22.851], [3.057, 10.063, 22.654], [9.378, 10.054, 18.959], [9.723, 4.811, 23.138], [1.653, 1.292, 20.897], [4.291, 6.723, 19.175], [0.238, 1.234, 19.453], [6.587, 10.025, 14.789], [8.358, 1.317, 24.613], [1.809, 10.062, 24.239], [0.194, 8.404, 19.358], [1.394, 10.076, 19.001], [6.381, 8.37, 17.306], [9.723, 1.314, 23.138], [5.915, 1.313, 24.667], [7.059, 6.564, 24.24], [7.947, 3.068, 20.508], [3.108, 8.314, 24.612], [2.826, 6.596, 20.528], [3.107, 1.315, 24.607], [6.964, 8.304, 20.655], [8.354, 4.815, 24.61], [4.473, 4.815, 23.138], [9.405, 4.801, 20.817], [8.358, 8.314, 24.613], [8.307, 10.065, 22.656], [7.96, 6.566, 17.185], [5.587, 3.064, 22.853], [3.058, 6.564, 22.655], [5.916, 8.316, 24.664], [6.578, 3.116, 18.898], [0.334, 10.062, 22.852], [6.867, 1.365, 20.771], [4.475, 1.314, 23.136], [7.061, 10.064, 24.242], [5.587, 6.566, 22.85], [9.749, 3.754, 12.225], [1.821, 6.457, 16.526], [4.204, 9.951, 18.91], [6.728, 10.263, 18.928], [10.475, 4.584, 18.837], [5.597, 1.297, 13.07], [4.33, 9.563, 16.154], [9.476, 8.359, 21.01], [5.034, 1.509, 16.93], [2.189, 0.384, 15.704], [3.433, 2.62, 16.054], [1.679, 9.216, 13.553], [7.867, 9.852, 16.803], [4.393, 4.897, 17.446], [7.236, 3.345, 15.494], [3.568, 7.125, 12.75], [10.213, 10.268, 14.911], [9.321, 9.224, 12.619]]}, "structure_after_r2SCAN": {"cell_angstrom": [10.5, 10.5, 30.0], "elements": "Si O Si O Si O Si Si O O O Si O Si O O O Si O O O O Si O Si O O O O Si O O O O O O Si Si Si Si Si O O O O O Si O O O O O O O O O Si O O O Si Si O O O Si O Si O O Si Si O O Hf Hf O O Hf O Hf O O O O Hf Hf O Hf O Hf O O Hf O O O O O Hf O Hf O O O O Hf O O O O Hf O O Hf O O Hf Hf O O Hf O Hf Hf O Hf O O O Hf O O O Hf O O O O O O Hf Hf O Ba Bi O O Bi O Ba O O O Bi O Bi O Ba Ba O O", "tags": "010100001111110111111101100110010010111010000111100000100001010011010010121221122121122112221112211121211111221211112211122212121221221222121222111111111111111111", "positions_angstrom": [[3.743, 9.258, 7.43], [5.382, 4.012, 10.833], [0.996, 9.025, 6.588], [3.414, 2.427, 11.12], [5.669, 6.847, 7.596], [3.729, 0.395, 7.643], [1.188, 6.043, 6.269], [9.689, 3.949, 6.038], [8.752, 10.186, 10.139], [1.711, 6.979, 10.096], [8.52, 8.509, 16.114], [8.721, 1.195, 9.486], [5.875, 6.358, 15.561], [1.8, 5.361, 10.524], [6.398, 7.084, 9.021], [3.296, 7.268, 15.638], [3.798, 2.194, 13.92], [4.324, 5.946, 15.713], [0.366, 4.677, 10.058], [6.819, 9.717, 11.973], [5.553, 6.258, 12.209], [1.814, 5.293, 12.102], [3.985, 4.706, 6.39], [8.216, 1.214, 13.005], [3.988, 1.663, 12.413], [5.349, 4.508, 5.465], [6.988, 3.467, 7.298], [8.948, 2.329, 10.527], [3.167, 0.228, 12.295], [10.188, 5.199, 8.703], [9.614, 4.097, 7.665], [0.416, 0.872, 12.348], [8.946, 6.193, 8.988], [3.477, 3.138, 6.629], [3.873, 4.881, 14.577], [4.702, 2.614, 8.711], [6.29, 4.904, 11.864], [8.212, 9.236, 11.298], [4.144, 3.419, 10.044], [4.295, 1.884, 7.326], [6.693, 0.505, 12.948], [2.595, 9.152, 6.281], [4.532, 5.652, 7.641], [8.241, 4.316, 5.332], [0.747, 9.041, 8.199], [3.002, 4.567, 9.747], [0.931, 10.26, 15.025], [8.139, 7.733, 10.86], [1.03, 9.103, 16.158], [8.18, 1.117, 6.294], [0.695, 7.567, 5.922], [9.844, 1.242, 8.303], [0.072, 10.287, 6.1], [0.232, 5.026, 5.451], [1.496, 9.392, 10.811], [2.716, 5.594, 5.865], [6.854, 4.629, 6.147], [5.634, 1.477, 6.514], [7.288, 1.22, 8.705], [7.0, 4.087, 13.054], [9.772, 1.103, 6.652], [9.557, 0.3, 13.108], [5.046, 8.304, 7.093], [3.22, 8.6, 8.823], [7.552, 5.255, 10.827], [7.673, 6.553, 9.893], [6.85, 6.189, 6.657], [1.718, 8.485, 9.447], [0.929, 5.877, 7.88], [10.278, 2.436, 5.854], [1.626, 10.257, 12.176], [7.044, 1.832, 7.209], [6.313, 5.169, 20.469], [2.474, 3.417, 22.281], [4.841, 1.742, 18.844], [1.226, 6.908, 23.868], [5.329, 5.163, 24.292], [1.086, 8.602, 20.414], [2.322, 10.39, 20.146], [0.079, 5.159, 24.294], [1.226, 3.411, 23.868], [3.622, 1.549, 20.554], [7.724, 3.41, 22.282], [6.23, 6.688, 18.483], [8.742, 7.232, 18.55], [9.138, 8.659, 22.764], [6.476, 3.411, 23.868], [3.572, 5.197, 20.647], [2.125, 3.438, 20.173], [0.081, 8.659, 24.288], [3.888, 8.663, 22.763], [5.003, 10.412, 22.478], [3.543, 3.401, 18.822], [4.808, 5.116, 18.998], [8.401, 5.353, 16.456], [0.081, 1.661, 24.291], [7.723, 6.914, 22.281], [8.855, 1.594, 20.655], [1.121, 5.242, 20.062], [4.962, 8.694, 18.841], [2.522, 5.164, 24.24], [7.507, 6.866, 20.171], [-0.248, 6.907, 22.478], [0.852, 3.126, 18.477], [1.033, 7.3, 18.213], [3.651, 8.741, 20.616], [7.448, 10.489, 20.186], [8.74, 3.088, 18.596], [-0.246, 3.411, 22.477], [2.472, 10.41, 22.28], [8.822, 10.39, 18.6], [9.138, 5.159, 22.765], [1.08, 1.653, 20.553], [3.733, 7.021, 18.764], [-0.301, 1.588, 19.109], [6.324, 10.647, 14.466], [7.773, 1.664, 24.239], [1.225, 10.409, 23.865], [-0.351, 8.753, 19.014], [0.839, 10.436, 18.673], [5.934, 8.782, 16.913], [9.139, 1.662, 22.764], [5.33, 1.661, 24.293], [6.474, 6.912, 23.867], [7.407, 3.411, 20.145], [2.523, 8.661, 24.238], [2.267, 6.931, 20.146], [2.522, 1.663, 24.233], [6.384, 8.654, 20.245], [7.77, 5.162, 24.236], [3.888, 5.162, 22.764], [8.842, 5.148, 20.437], [7.774, 8.662, 24.24], [7.722, 10.413, 22.282], [7.406, 6.994, 16.784], [5.002, 3.412, 22.479], [2.473, 6.912, 22.281], [5.331, 8.664, 24.29], [6.061, 3.467, 18.558], [-0.25, 10.41, 22.478], [6.3, 1.721, 20.427], [3.89, 1.661, 22.762], [6.476, 10.412, 23.869], [5.002, 6.913, 22.476], [9.493, 3.814, 12.208], [1.19, 7.075, 16.159], [3.657, 10.309, 18.531], [6.184, 10.636, 18.559], [9.943, 4.921, 18.452], [5.585, 1.42, 12.235], [4.044, 10.081, 15.569], [8.901, 8.705, 20.637], [4.562, 1.948, 16.667], [1.829, 0.992, 15.445], [2.993, 3.03, 15.727], [1.468, 9.438, 13.626], [7.475, 10.259, 16.519], [4.146, 5.067, 17.041], [6.602, 3.663, 15.487], [3.45, 7.079, 12.704], [9.899, 10.738, 14.702], [9.291, 9.321, 12.535]]}, "run_times": ["melt and quench of 2 cells with the learned potential PET-MAD, 64 runs (162 atoms): 2,281 to 5,493 s each on 4 vCPUs (AMD EPYC, Intel Xeon).", "r²SCAN relaxation, 128 runs (162 atoms): 98 to 1,058 s each on 16 vCPUs (AMD EPYC, Intel Xeon).", "HSE06 single point, 4 runs (162 atoms): 398 to 1,083 s each on 16 vCPUs (AMD EPYC, Intel Xeon)."]}